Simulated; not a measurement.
{"formula": "Sr2Ta2O7", "space_group": "C2/m", "property": "phonon spectrum", "method": {"name": "harmonic phonons by finite displacements in r²SCAN", "program": "The DFT code for the forces and phonopy 4.13 for the interpolation, with our own scripts for the force constants and sums", "known_error": "In our tests of r²SCAN on insulators without moments, the highest optical frequency at Γ, without any longitudinal shift, was typically 1.3% from the measured one (91 crystals) and the entropy at 298 K 1.2% (62), with nine in ten within about 6 and 4%, but one soft polar mode was 30% too low."}, "notes": ["The force constants are from frozen waves at 6 distinct wavevectors, on a superlattice that is at least 11 Å across.", "The LO–TO splitting is from Born charges and ε∞ found by perturbation theory with r²SCAN.", "The optical frequencies at Γ are without the shift of the longitudinal modes.", "The sums over the modes are given whether or not the crystal survives to each temperature, and leave out anharmonicity and thermal expansion.", "An instability between the calculated wavevectors could be missed, as could a weak one to a uniform strain.", "The Debye temperature is that of a Debye spectrum with the same mean frequency, and can lie far from the usual one, which rests on the sound waves.", "Wavevectors q are in the reciprocal axes of the conventional cell. After ≡ comes the shortest equivalent one.", "The values leave out spin–orbit coupling.", "The remaining notes are on the crystal's structure and ground state.", "In a wide-gap oxide of Ti, V, Nb, Ta, Mo or W, the gap in r²SCAN is typically 0 to 15% below the measured edge of absorption, by our tests."], "caution": "Some of these results are doubtful; see the notes after them.", "structure": {"cell": {"a": 6.824, "b": 10.348, "c": 5.676, "beta": 101.97}, "sites": [["Sr", "4g", 0, 0.3138, 0], ["Ta", "4i", 0.2509, 0, 0.3928], ["O", "2c", 0, 0, 0.5], ["O", "4i", 0.4347, 0, 0.6979], ["O", "8j", 0.2231, 0.1491, 0.213]], "relaxed_in": "r²SCAN", "starting_structure": "a calculated one from the Alexandria database"}, "values": {"has_imaginary_modes": false, "highest_frequency_cm-1": 922, "optical_frequencies_at_gamma_cm-1": [74, 112, 113, 127, 142, 155, 155, 162, 170, 199, 210, 221, 227, 250, 276, 281, 286, 338, 340, 365, 381, 446, 447, 622, 671, 698, 726, 740, 855, 889], "highest_longitudinal_frequency_at_gamma_cm-1": 918, "frequencies_at_zone_boundary_cm-1": {"q = (1, 0, 1/2) ≡ (0, 1, 1/2)": [29, 62, 71, 71, 93, 99, 115, 129, 136, 172, 186, 194, 197, 203, 213, 222, 254, 265, 307, 315, 328, 355, 381, 398, 410, 451, 653, 656, 711, 729, 809, 856, 892], "q = (1/2, 1/2, 0)": [37, 61, 70, 81, 105, 116, 120, 129, 132, 165, 167, 179, 182, 213, 213, 265, 268, 287, 293, 305, 312, 366, 384, 392, 438, 440, 667, 673, 704, 758, 789, 848, 917], "q = (1, 0, 0) ≡ (0, 1, 0)": [47, 73, 87, 87, 105, 119, 132, 137, 144, 166, 177, 179, 196, 204, 214, 217, 241, 280, 285, 287, 356, 356, 367, 385, 415, 451, 621, 689, 712, 720, 833, 864, 890], "q = (1/2, 1/2, 1/2)": [51, 57, 60, 89, 99, 118, 123, 129, 148, 155, 164, 189, 194, 206, 208, 253, 263, 292, 295, 313, 315, 352, 383, 411, 412, 440, 654, 687, 718, 751, 774, 850, 909], "q = (0, 0, 1/2)": [58, 61, 66, 97, 98, 102, 122, 125, 158, 168, 185, 186, 201, 203, 205, 211, 251, 279, 280, 284, 344, 346, 390, 405, 409, 447, 643, 660, 732, 734, 817, 852, 892]}, "dispersion_cm-1": {"(ζ, 0, 0)": {"ζ = 0": [0, 0, 0, 74, 113, 116, 127, 142, 155, 162, 169, 170, 210, 213, 221, 227, 257, 281, 286, 338, 340, 341, 365, 427, 446, 447, 671, 684, 726, 740, 757, 855, 917], "ζ = 1/2*": [54, 57, 69, 79, 102, 111, 116, 129, 137, 148, 176, 178, 189, 212, 214, 266, 267, 287, 293, 306, 314, 365, 386, 403, 429, 443, 661, 678, 723, 746, 782, 851, 918], "ζ = 1": [47, 73, 87, 87, 105, 119, 132, 137, 144, 166, 177, 179, 196, 204, 214, 217, 241, 280, 285, 287, 356, 356, 367, 385, 415, 451, 621, 689, 712, 720, 833, 864, 890]}, "(0, ζ, 0)": {"ζ = 0": [0, 0, 0, 74, 112, 113, 127, 148, 155, 162, 170, 170, 199, 210, 227, 232, 250, 276, 281, 286, 338, 349, 365, 381, 447, 448, 622, 671, 698, 740, 853, 855, 889], "ζ = 1/2*": [29, 45, 65, 83, 110, 123, 124, 140, 160, 164, 165, 174, 199, 204, 219, 227, 247, 276, 284, 287, 344, 353, 366, 383, 432, 450, 621, 680, 702, 734, 841, 861, 889], "ζ = 1": [47, 73, 87, 87, 105, 119, 132, 137, 144, 166, 177, 179, 196, 204, 214, 217, 241, 280, 285, 287, 356, 356, 367, 385, 415, 451, 621, 689, 712, 720, 833, 864, 890]}, "(0, 0, ζ)": {"ζ = 0": [0, 0, 0, 74, 113, 115, 127, 142, 155, 162, 162, 170, 210, 221, 226, 227, 252, 281, 284, 286, 338, 340, 365, 383, 446, 447, 638, 671, 726, 740, 817, 855, 890], "ζ = 1/4*": [37, 40, 62, 69, 108, 112, 128, 135, 152, 156, 175, 183, 205, 213, 215, 222, 252, 279, 283, 284, 342, 342, 378, 386, 435, 447, 640, 666, 728, 738, 817, 853, 891], "ζ = 1/2": [58, 61, 66, 97, 98, 102, 122, 125, 158, 168, 185, 186, 201, 203, 205, 211, 251, 279, 280, 284, 344, 346, 390, 405, 409, 447, 643, 660, 732, 734, 817, 852, 892]}}, "density_of_states": {"bin_width_cm-1": 50, "percent_of_modes": [3, 10, 13, 13, 8, 11, 7, 7, 7, 0, 0, 0, 2, 4, 5, 2, 2, 4, 2]}, "mean_frequency_cm-1": 334, "mean_frequency_by_element_cm-1": {"Sr": 151, "Ta": 185, "O": 430}, "debye_temperature_of_the_mean_frequency_K": 642, "widest_gap_cm-1": 169, "branch_groups": [{"branches": 26, "range_cm-1": [0, 452], "kinetic_energy_percent": {"O": 56, "Sr": 23, "Ta": 21}}, {"branches": 6, "range_cm-1": [621, 864], "kinetic_energy_percent": {"O": 92}}, {"branches": 1, "range_cm-1": [889, 922], "kinetic_energy_percent": {"O": 99}}], "zero_point_energy_meV_per_atom": 62.2, "vibrational_free_energy_meV_per_atom": {"50 K": 62, "100 K": 59, "200 K": 47, "298 K": 26, "600 K": -74, "1000 K": -263}, "vibrational_entropy_J_per_K_mol_atoms": {"50 K": 2.5, "100 K": 7.5, "200 K": 16.6, "298 K": 23.8, "600 K": 38.9, "1000 K": 51.0}, "isochoric_heat_capacity_J_per_K_mol_atoms": {"50 K": 4.5, "100 K": 10.1, "200 K": 16.3, "298 K": 19.5, "600 K": 23.1, "1000 K": 24.2}, "isochoric_specific_heat_at_298_K_J_per_g_K": 0.331, "mean_on_site_force_constant_N_per_m": {"Sr": 139, "Ta": 717, "O": 232}, "rms_displacement_along_one_axis_at_298_K_Å": null, "rms_displacement_along_one_axis_at_0_K_Å": null, "rms_displacement_by_axis_at_298_K_Å": null}, "measured": ["Measured on Sr2Ta2O7 (Cmcm): standard entropy 245.41 J/(mol K) (298.15 K, heat capacity integration)."], "ground_state": {"method": "r²SCAN", "program": "dft", "energy_above_hull_meV_per_atom": 109, "magnetic_order": "none"}, "notes_on_the_results": {"notes": ["No mode is imaginary at the wavevectors that were calculated. Between them the interpolation dips to 6i cm⁻¹ in a few modes, which is probably its own error. Calculated directly at q = (0, 1/4, 1/8), where it gave 6i, the lowest mode is 18 cm⁻¹.", "The zone's boundary is listed only where a wave doubles the cell. The softest mode there has 55% of its kinetic energy on Ta, 30% on Sr and 16% on O. O moves furthest.", "The displacements are unsettled and may be far off, and the sums at 50 to 200 K are less sure than the rest, since they rest on the longest waves, which the interpolation makes too soft.", "The dispersion's lines are in the reciprocal axes of the conventional cell, and run from Γ up to the wave that doubles the primitive cell. A point with * is interpolated, which is least sure for the lowest branches, and can make a real mode imaginary. At ζ = 0 the longitudinal modes have their shift for that direction. Here the interpolation may well make the lowest modes too soft.", "The remaining notes are on the crystal's structure and ground state.", "The crystal lies 109 meV per atom above another structure of this formula, one from the Materials Project in space group Cmc2_1."]}, "run_times": {"this_property": ["r²SCAN single point, 91 runs: from 11 s (11 atoms, 4×4×4 k-mesh) to 35 s (22 atoms, 32 k-points) on 4 vCPUs (AMD EPYC), summing to 39 min.", "r²SCAN single point, 18 runs (88 atoms, 12 k-points): 32 to 54 s each on 16 vCPUs (AMD EPYC), summing to 13 min.", "r²SCAN DFPT permittivity and Born charges with their ground state (11 atoms, 48 k-points, further k-points of its own for the field's response): 12 s on 16 vCPUs (AMD EPYC).", "phonopy, phonon spectrum and thermal properties from given force constants (11 atoms): 3 s on 4 vCPUs (AMD EPYC).", "phonopy, phonon density of states from given force constants (11 atoms): 2 s on 4 vCPUs (AMD EPYC).", "phonopy, phonon dispersion from given force constants (11 atoms): 2 s on 4 vCPUs (AMD EPYC).", "Together these used 6.2 vCPU-hours."]}}